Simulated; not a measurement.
{"property": "adsorption energy", "adsorbate": "CH2F2", "adsorbate_name": "difluoromethane", "adsorbate_formula": "CH2F2", "surface": "bare α-Al₂O₃(0001)", "series": ["Adsorption of the fluoromethanes on bare α-Al₂O₃(0001), changing the number of F", "Adsorption of compounds of C on bare α-Al₂O₃(0001), changing the ligands", "Adsorption of CH2F2 on bare oxides, changing the oxide", "Adsorption of CH2F2 on α-Al₂O₃(0001), changing how the surface is ended"], "definition": "The energy of the slab with one adsorbate, less those of the relaxed clean slab and the free adsorbate, so that a negative one means binding. It has no zero-point, thermal or spin–orbit term.", "method": "Plane-wave PAW DFT, with a dipole correction and Gaussian smearing of 0.01 eV, extrapolated to none. r²SCAN+rVV10 relaxed the slabs at a cutoff of 570 eV with the Γ point. rev-vdW-DF2, RPBE-D3, HSE06-D3 and ωB97M-V are self-consistent single points on those structures, at 510 eV (570 for ωB97M-V). D3 is the dftd3 library's, with zero damping for RPBE and Becke–Johnson damping for HSE06. The free adsorbate is in a box, at Γ. The DFT code's cutoffs are the middle of a smooth edge, and its single points have its search for lower electronic states. The slab's runs have no spin, and that with the adsorbate was tested for a magnetic state.", "slab": "The slab was cut from the bulk crystal, with 4 Al–O₃–Al layers, of which the lowest is held. Its back is bare and relaxed. Its cell has 56 Al and 84 O, and one adsorbate on one side, which is 0.73 per nm².", "search": "The learned potential PET-MAD with D3 proposed poses from 80 starts and 48 further moves. DFT took a few steps in 10 trials, and went on to relax 4. The search was for the whole molecule, and didn't look for its reactions, whose products may lie much lower. Starts were put in contact, so a barrier may lie between the gas and a structure here.", "known_errors": "Against 25 measured energies of small molecules on bare MgO, TiO₂ and ZnO, r²SCAN+rVV10 passed our check. It missed them by 0.12 eV on average (20% of their mean), always binding too strongly, and changes between like cases by 0.08 eV (23%). The other methods' errors in the energies were 9% in rev-vdW-DF2, 17% in RPBE-D3, 24% in HSE06-D3 and 19% in ωB97M-V. None of those adsorbates had F, so this case counts as unchecked. In 76 adsorptions of molecules on silicon and, less often, its oxide and nitride, mostly weak ones, the mean differences from our values corrected to CCSD(T) were 8% (0.05 eV) for r²SCAN+rVV10, 10% for rev-vdW-DF2, 12% for ωB97M-V, 15% for RPBE-D3 and 17% for HSE06-D3. In 70 random cases, two searches that were at least as thorough as this one differed by over 0.05 eV in five (by up to 1.2 eV, or about 50%), and in a sixth only one of them found a minimum with the molecule whole. So a lower structure is missed in a few per cent or more. In 25 cases, 1.3 to 2 times the area moved the energy by 0.02 eV on average (1%), and 0.19 at most. In 27 cases on nine crystalline faces, a slab half as thick again moved it by 0.01 eV on average (1%) and 0.08 at most, but on rutile TiO₂(110) the thickness moved it by up to 0.3 eV (12%).", "adsorption_energy_eV": {"r²SCAN+rVV10": -0.95, "rev-vdW-DF2": -0.79, "RPBE-D3": -0.73, "HSE06-D3": -0.87, "ωB97M-V": -0.93}, "agreement": "The 5 functionals agree on the sign. They span 0.22 eV, or 23% of r²SCAN+rVV10's value.", "log10_of_the_desorption_rate_per_s": {"about": "Only an estimate, which takes the binding energy for the barrier. Its prefactor of 1e16 per second is assumed, and could be off by two or three powers of ten. Each 0.1 eV of error in the energy is about another, and r²SCAN+rVV10 mostly binds too strongly, so the true rate is probably higher, and may lie outside the range. A reaction may come first.", "150 °C": {"r²SCAN+rVV10": 5, "range_over_the_functionals": [5, 7]}, "300 °C": {"r²SCAN+rVV10": 8, "range_over_the_functionals": [8, 10]}}, "in_r²SCAN+rVV10": {"geometry": {"about": "A bond here is a distance within 0.4 Å of the sum of two covalent radii, or 0.3 Å with H.", "binding": "1 of its F is bonded to 1 Al of the surface.", "bonds_to_the_surface": {"adsorbate F (which had bonds to 1 C) to surface Al (which had bonds to 3 O)": {"ang": [1.91], "bond_index_ICOBI": [0.3]}}, "height_of_its_lowest_F_over_the_outermost_Al_and_O_ang": 2.23, "its_most_changed_bonds_free_and_adsorbed_ang": {"C–F": [[1.36, 1.467], [1.359, 1.329]], "C–H": [[1.092, 1.087], [1.092, 1.089]]}, "largest_move_in_the_slab_but_for_H_ang": {"Al": 0.25}, "shortest_distance_to_its_periodic_images_ang": 10.55}, "parts_of_the_energy_eV": {"straining_the_slab": 0.2, "straining_the_adsorbate": 0.17, "joining_the_two_in_those_shapes": -1.32}, "rVV10's_term_within_the_whole_eV": -0.17, "bader_charges_e": {"net_on_the_adsorbate's_atoms": -0.02, "at_its_closest_bonds_before_and_after": {"adsorbate F (which had bonds to 1 C)": [-0.67, -0.71], "surface Al (which had bonds to 3 O)": [2.55, 2.58]}}, "dipole_of_the_free_adsorbate_debye": 1.88, "shift_of_the_vacuum_level_on_adsorption_eV": -0.11, "vibrations": {"about": "Harmonic and unscaled. The slab is fixed but for atoms bonded to the adsorbate (unless 6.5 or more times as heavy as their partner), so some modes are partly the slab's. The zero-point change is with all of it fixed. The adsorbed list has only modes with over 12% of their kinetic energy on the adsorbate. Modes against the surface are rough, and those under 100 cm⁻¹ aren't listed.", "free_per_cm": [3103, 3029, 1525, 1446, 1267, 1182, 1109, 1067, 528], "adsorbed_per_cm": [3186, 3073, 1504, 1430, 1248, 1170, 1152, 807, 547, 381, 228, 161, 126, 119], "change_of_zero_point_energy_on_adsorption_eV": 0.04}, "structure": {"about": "In Å, from the slab's nearest atom, with z along the outward normal.", "cell_ang": [[12.576, 0.0, 0.0], [-6.288, 10.891, 0.0], [0.0, 0.0, 24.0]], "adsorbate": ["C -1.62 -0.61 2.29", "H -2.33 -0.12 1.63", "H -1.54 -1.69 2.18", "F -1.73 -0.24 3.56", "F -0.30 -0.10 1.88"], "nearest_atoms_of_the_slab": ["Al 0.00 0.00 0.00", "O -2.92 0.96 -0.36", "O -1.29 -1.05 -0.42", "O -3.87 -1.45 -0.38", "O -0.28 1.63 -0.40", "O 1.55 -0.58 -0.39", "Al -2.69 -0.52 -1.54", "O -2.02 -3.69 -0.39", "Al -4.50 1.56 -0.33", "Al -3.61 -3.12 -0.36", "O 0.61 -3.00 -0.37", "Al -0.90 -2.58 -1.26", "Al -1.79 2.06 -1.25"]}}, "orbital_levels_from_the_vacuum_eV": {"about": "A thin slab's edges differ from a thick crystal's, and may be those of either face. An empty level within 1.2 eV of the vacuum is left out.", "r²SCAN+rVV10": {"clean_slab_over_the_whole_zone": {"highest_filled": -6.63, "lowest_empty": -1.29}, "free_adsorbate": {"highest_filled": -8.54}, "with_the_adsorbate_on_the_mesh": {"highest_filled": -6.52, "shares_of_those_on_the_adsorbate": [0.0]}}, "HSE06": {"clean_slab_over_the_whole_zone": {"highest_filled": -7.37}, "free_adsorbate": {"highest_filled": -9.6}, "with_the_adsorbate_on_the_mesh": {"highest_filled": -7.28, "shares_of_those_on_the_adsorbate": [0.0]}}}, "runs_below": "They are those on the slab with its adsorbate, and any that ran out of memory. The references' had like inputs, and are left out with their warnings. The first steps were stopped after six on purpose, which the DFT code can call a failure.", "run_times": ["search for poses with the learned potential PET-MAD-S 1.6.0 and D3 (145 atoms): 871 s on 16 vCPUs (Intel Xeon).", "r²SCAN+rVV10 first steps from several poses in the DFT code, 3 runs (145 atoms): 94 to 190 s each on 8 vCPUs (AMD EPYC).", "r²SCAN+rVV10 relaxation, 3 runs (145 atoms): 28 to 115 s each on 8 vCPUs (AMD EPYC).", "r²SCAN+rVV10 forces at displaced structures, for vibrations, in the DFT code (145 atoms): 727 s on 8 vCPUs (AMD EPYC).", "r²SCAN+rVV10 single point, 2 runs (145 atoms): 94 to 143 s each on 8 vCPUs (AMD EPYC).", "rev-vdW-DF2 and RPBE single points (145 atoms): 31 s on 8 vCPUs (AMD EPYC).", "HSE06 single point (145 atoms): 12 s on one H200.", "ωB97M-V single point (145 atoms): 15 s on one H200."]}